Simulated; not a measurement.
{"formula": "In6IrO12", "space_group": "R-3", "property": "Bader charges", "method": {"name": "r²SCAN, with Bader's analysis of the density", "program": "our DFT code", "known_error": "In our tests on over 100 crystals, our DFT code's and VASP's mean charges of an element differed by 0.01 e in the median, and by about 0.3 e at most, in perchlorates, where our DFT code's match a calculation with all the electrons."}, "notes": ["Sites are numbered by element in the order of the structure's list, and are given only where an element's atoms differ by 0.05 e or more.", "A Bader charge is not an oxidation state: in a salt it's usually smaller, and in an alloy it also counts how the atoms share the space.", "Our own script averages the atoms' charges, and gives any maximum of the density on a bond between two like atoms of a non-metal or metalloid to those atoms.", "The values leave out spin–orbit coupling.", "The remaining notes are on the crystal's structure and ground state.", "With spin–orbit coupling a gap in r²SCAN is usually too narrow, so it needn't be nearer the real one than the gap without.", "The magnetic orders were compared without spin–orbit coupling, which is strong on Ir, and can change which is lowest.", "r²SCAN can choose the wrong magnetic order, or give one to a crystal that really has none."], "caution": "The crystal's structure or ground state is in some doubt; see the notes after the results.", "structure": {"cell": {"a": 9.476, "c": 8.977}, "sites": [["In", "18f", 0.0367, 0.2514, 0.6458], ["Ir", "3a", 0, 0, 0], ["O", "18f", 0.0224, 0.2201, 0.3956], ["O", "18f", 0.0252, 0.1834, 0.8849]], "relaxed_in": "r²SCAN", "starting_structure": "a calculated one from the Alexandria database"}, "values": {"mean_charges_e": {"In": 1.99, "Ir": 2.32, "O": -1.19}, "charges_of_unlike_sites_e": {"O1": -1.27, "O2": -1.11}, "mean_basin_volumes_Å3": {"In": 11.8, "Ir": 10.7, "O": 12.6}}, "ground_state": {"method": "r²SCAN", "program": "our DFT code", "energy_above_hull_meV_per_atom": 22, "magnetic_order": "antiferromagnetic"}, "notes_on_the_results": {"notes": ["The remaining notes are on the crystal's structure and ground state.", "The ground state's band edges weren't searched for again with spin–orbit coupling, so its gap with that may be too wide.", "Without a U, the gap in r²SCAN of a compound with moments on an open d shell can be several times too narrow."]}, "run_times": {"this_property": ["Our DFT code, r²SCAN single point with Bader charges (38 atoms, 80 k-points, spin-polarised): 59 s on 16 vCPUs (AMD EPYC)."]}}